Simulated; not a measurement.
{"formula": "Y", "space_group": "R-3m", "property": "orbital make-up of the electronic states", "method": {"name": "r²SCAN, with Löwdin's projections of the states", "program": "our DFT code", "known_error": "In our tests on 61 crystals, our DFT code and VASP agreed within 0.05 eV on a centre and 1 point on a share nine times in ten, but another choice of orbitals often changes a share by 10 to 60% of itself, and typically moves a centre by 0.1 eV, or by 0.3 for an early metal's d and 0.7 for a metal's p."}, "notes": ["Our DFT code projects the states on free atoms' orbitals, made orthogonal by Löwdin's method, and our own script averages over energy, so counts and shares are approximate.", "The remaining notes are on the crystal's structure and ground state.", "r²SCAN can give a metal moments that are too large, or that the real one lacks, and can choose the wrong order."], "structure": {"cell": {"a": 3.622, "c": 35.426}, "sites": [["Y", "6c", 0, 0, 0.1252], ["Y", "6c", 0, 0, 0.2912]], "relaxed_in": "r²SCAN", "starting_structure": "a calculated one from the Alexandria database"}, "values": {"filled_shells": null, "shares_at_the_fermi_level_percent": null}, "ground_state": {"method": "r²SCAN", "program": "our DFT code", "energy_above_hull_meV_per_atom": 17, "magnetic_order": "antiferromagnetic"}, "notes_on_the_results": {"notes": ["A run for this analysis departs from the ground state's: the energy differs by over 25 meV per atom and a moment differs by 0.22 μB. So one of the two isn't converged, or they are in different states. For that reason its figures, which follow, don't count as the crystal's values. Filled states per atom, of the shells that this analysis covers, with their centre, and in brackets their mean energies around the 10% and the 90% mark: Y 4d, 2.0 electrons at −0.89 eV (−1.97 to −0.14). Energies are from the Fermi level, and states are counted down to −17 eV. A shell may have gaps between its marks, and a little weight in a distant band can pull either one far out. The d shell of Y is wide enough to take in part of its neighbours' states, so its count can be too high.", "A run for this analysis departs from the ground state's: the energy differs by over 25 meV per atom and a moment differs by 0.22 μB. So one of the two isn't converged, or they are in different states. For that reason its figures, which follow, don't count as the crystal's values. States at the Fermi level, per eV and per atom of each element: Y 4d 1.029. So the states there are 87% Y 4d and 13% in other orbitals. The d shell of Y is wide enough to take in part of its neighbours' states, so its share can be too high. All the states, of both spins, per eV and atom: 1.186 at the Fermi level. Below it they average 1.562 over 0.3 eV and 1.237 over 1.5 eV, and above it 1.078 and 1.504. Within 1.5 eV of the Fermi level, and averaged over about 0.1 eV, that density is highest (1.82) at +1.20 eV. It is lowest (0.97) at +0.25 eV.", "The remaining notes are on the crystal's structure and ground state.", "Another structure of this formula, a measured one (COD 9010984) in space group P6_3/mmc, lies 17 meV per atom below the crystal."]}, "run_times": {"this_property": ["Our DFT code, r²SCAN single point with density of states, 2 runs (8 atoms, 21×21×21 k-mesh for the density of states, spin-polarised): 4.8 min (11×11×11 k-mesh) and 16 min (17×17×17 k-mesh) on 16 vCPUs (Intel Xeon)."]}}